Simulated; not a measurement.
{"formula": "Ca3Ge2As4", "space_group": "P2_1/c", "property": "Seebeck coefficient against doping and temperature", "of": {"carriers": "electrons"}, "method": {"name": "Boltzmann equation at a constant relaxation time, on HSE06's bands without spin–orbit coupling, as our own script fitted them to its levels and r²SCAN's", "program": "The DFT code and BoltzTraP2 26.3.1", "known_error": "In our tests on 16 doped crystals with gaps under 1 eV in r²SCAN, it missed 66 measured coefficients by 20 μV/K in the median, and nine in ten by under 70. Those tests were with spin–orbit coupling. Our checks add no k-points between the lines that a note describes, so a value can occasionally be off by several times what they show, above all where many bands cross near an edge, as in a supercell."}, "notes": ["Each mass is that of one parabolic band with as many electrons and the same conductivity or Seebeck coefficient.", "The values without an axis are for grains of all orientations side by side. In so low a symmetry the axes are the conductivity's principal ones, which are found anew at each doping and temperature.", "While one sign of carrier conducts, the coefficient depends on how the relaxation time changes with energy, and not on its length. The second set of values has scattering in proportion to the density of states, which in doped crystals missed measurements by more, nearly always falling short, and sometimes had the wrong sign.", "The highest power factor is sought among the dopings of 10¹⁷ to 10²¹ per cm³ that give the coefficient the carriers' own sign, and leave the Fermi level within 0.5 eV of the gap.", "Doping only moves the Fermi level in the static crystal's bands, which is crude at 10²¹ per cm³. Phonon drag and polarons are left out, and whether the crystal can be so doped or so heated isn't calculated."], "caution": "Some of these results are doubtful; see the notes after them.", "structure": {"cell": {"a": 7.311, "b": 17.932, "c": 7.271, "beta": 111.66}, "sites": [["Ca", "4e", 0.2176, 0.1833, 0.0127], ["Ca", "4e", 0.2556, 0.0583, 0.5115], ["Ca", "4e", 0.2627, 0.5616, 0.5022], ["Ge", "4e", 0.2096, 0.6271, 0.0311], ["Ge", "4e", 0.3185, 0.7409, 0.9205], ["As", "4e", 0.0027, 0.5595, 0.7453], ["As", "4e", 0.03, 0.6862, 0.2238], ["As", "4e", 0.4857, 0.1954, 0.7684], ["As", "4e", 0.4946, 0.0659, 0.2526]], "relaxed_in": "r²SCAN", "starting_structure": "a measured one from the Crystallography Open Database"}, "values": {"net_doping_per_cm3": [1e+18, 1e+19, 1e+20, 1e+21], "seebeck_coefficient_microvolt_per_K": {"300 K": [-535, -338, -158, -31], "600 K": [-623, -425, -231, -59], "900 K": [-662, -467, -270, -86]}, "seebeck_coefficient_with_scattering_by_density_of_states_microvolt_per_K": {"300 K": [-488, -291, -114, -15], "600 K": [-578, -381, -193, -30], "900 K": [-616, -427, -232, -47]}, "seebeck_coefficient_by_axis_microvolt_per_K": {"best conducting": {"300 K": [-539, -342, -165, -29], "600 K": [-629, -431, -236, -60], "900 K": [-668, -472, -274, -90]}, "second": {"300 K": [-527, -329, -139, -36], "600 K": [-600, -402, -209, -64], "900 K": [-644, -450, -255, -86]}, "third": {"300 K": [-541, -344, null, -31], "600 K": [null, null, null, -49], "900 K": [null, null, null, -66]}}, "conductivity_over_relaxation_time_1e18_per_ohm_m_s": {"300 K": [0.048, 0.48, 4.8, 46], "600 K": [0.048, 0.48, 4.8, 43], "900 K": [0.046, 0.46, 4.5, 39]}, "conductivity_over_relaxation_time_by_axis_1e18_per_ohm_m_s": {"best conducting": {"300 K": [0.084, 0.85, 8.8, 88], "600 K": [0.088, 0.89, 9.0, 82], "900 K": [0.087, 0.87, 8.7, 76]}, "second": {"300 K": [0.043, 0.43, 4.1, 27], "600 K": [0.038, 0.37, 3.5, 26], "900 K": [0.033, 0.33, 3.1, 24]}, "third": {"300 K": [0.016, 0.16, null, 22], "600 K": [null, null, null, 19], "900 K": [null, null, null, 16]}}, "undoped_seebeck_coefficient_microvolt_per_K": {"600 K": -106, "900 K": -152}, "undoped_seebeck_coefficient_with_scattering_by_density_of_states_microvolt_per_K": {"600 K": 547, "900 K": 271}, "undoped_seebeck_coefficient_by_axis_microvolt_per_K": {"best conducting": {"600 K": -376, "900 K": -373}, "second": {"600 K": -123, "900 K": -36}, "third": {"600 K": 507, "900 K": null}}, "undoped_conductivity_over_relaxation_time_1e18_per_ohm_m_s": {"600 K": 4.2e-05, "900 K": 0.0039}, "undoped_conductivity_over_relaxation_time_by_axis_1e18_per_ohm_m_s": {"best conducting": {"600 K": 6.4e-05, "900 K": 0.006}, "second": {"600 K": 3.2e-05, "900 K": 0.003}, "third": {"600 K": 2.9e-05, "900 K": 0.0025}}, "undoped_carriers_of_each_sign_per_cm3": {"600 K": 450000000000000.0, "900 K": 4.8e+16}, "fermi_level_above_the_conduction_band_bottom_eV": {"300 K": [-0.1, -0.03, 0.04, 0.26], "600 K": [-0.25, -0.12, 0.01, 0.25], "900 K": [-0.42, -0.24, -0.05, 0.24]}, "conductivity_mass_in_electron_masses": {"300 K": [0.59, 0.59, 0.58, 0.62], "600 K": [0.59, 0.59, 0.59, 0.66], "900 K": [0.62, 0.62, 0.62, 0.73]}, "seebeck_mass_in_electron_masses": {"300 K": [1.4, 1.4, 1.4, 1.0], "600 K": [1.4, 1.4, 1.3, 1.0], "900 K": [1.3, 1.3, 1.2, 1.0]}, "highest_power_factor_over_relaxation_time_1e10_W_per_m_K2_s": {"300 K": 13, "600 K": 30, "900 K": 43}, "doping_at_that_power_factor_per_cm3": {"300 K": 2e+20, "600 K": 3e+20, "900 K": 3e+20}, "seebeck_coefficient_at_that_power_factor_microvolt_per_K": {"300 K": -123, "600 K": -155, "900 K": -168}, "gap_of_these_bands_eV": 1.22}, "ground_state": {"method": "r²SCAN", "program": "dft", "energy_above_hull_meV_per_atom": 0, "magnetic_order": "none"}, "notes_on_the_results": {"notes": ["The bands are r²SCAN's, corrected by a fit to HSE06's own levels at 34 k-points. Near the edges the fit misses a point that is left out of it by about 3 meV, on average.", "The bands have a gap of 1.22 eV, against a gap of 0.92 eV in r²SCAN.", "These bands leave out spin–orbit coupling, which in so large a cell could need more than the 108 GiB of memory that we gave a run. It would change the coefficient wherever it splits or moves a band's edge. In the DFT code's r²SCAN, the bands have a gap of 0.90 eV with it, and a gap of 0.92 eV without.", "The sums count the calculated bands' states within 1.2 eV of the band edges, with BoltzTraP2's limit on the Fermi function's argument (fd._FD_XMAX) set to 60. For the second set, our script finds the mean squared velocity at each energy in bins of 0.005 meV, on up to eight randomly shifted k-meshes.", "BoltzTraP2 interpolated the bands from 873 k-points that symmetry leaves distinct, and misses further points near the edges by about 1 meV. The crystal's lattice planes lie up to 17.9 Å apart, so each k-point near a band edge was put on a line of 16 across the zone, at right angles to those planes. As a check, the sums were repeated with lines of half as many, and with a Fourier series that is smoother from one line to the next, each time with other random shifts. That changes the given tables of Seebeck coefficients and conductivities by 5% or less, with a coefficient's size taken as at least 86 μV/K and at most 500. Any that it changes by over 5%, or doesn't give, is null, as is an axis's coefficient wherever its conductivity is. So is any mass or power factor that rests on one, or itself changes by over 10%, or whose best doping isn't settled.", "The undoped values hang on the gap, and the coefficient above all on the assumption that electrons and holes have the same relaxation time. At 600 and 900 K the two sets disagree even in its sign, so the bands alone don't settle it. At 600 and 900 K they hold only for a perfect crystal, since a real one's defects can outnumber so few carriers. At 300 K so few carriers cross the gap that they aren't given.", "The remaining notes are on the crystal's structure and ground state.", "At its size, the gap in r²SCAN is typically 20 to 40% too narrow, by our tests, and can be under half the real one."]}, "run_times": {"this_property": ["r²SCAN single point with band energies, 9 runs (36 atoms, 24 k-points): from 17 s (bands at 10 k-points) to 1.9 min (bands at 46 k-points) on 16 vCPUs, summing to 9.8 min.", "Gaussian-process model of a hybrid's correction to the bands, 3 runs: 2 to 3 s each on 4 vCPUs (AMD EPYC), summing to 7 s.", "HSE06 single point with band energies, 5 runs (36 atoms, 6 k-points, bands at 6 k-points, light settings): 49 to 77 s each on 32 vCPUs (Intel Xeon), summing to 5.3 min.", "r²SCAN single point with band energies, 9 runs (36 atoms, 24 k-points): from 82 s to 4.1 min (both of those: bands at 63 k-points) on 16 vCPUs (Intel Xeon), summing to 18 min.", "BoltzTraP2, band interpolation and Boltzmann transport, 3 runs (36 atoms, 24 bands): from 13 s (451 irreducible k-points) to 45 s (873 irreducible k-points) on 4 vCPUs (AMD EPYC), summing to 87 s.", "Together these used 10 vCPU-hours."]}}